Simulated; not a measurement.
{"property": "capture of carriers at a defect's level", "host": "zinc-blende GaAs", "formula": "GaAs", "space_group": "F-43m", "defect": "S on a site of As next to an interstitial H", "symbol": "S_As–H_i", "level": "(+2/+1)", "method": "Every value is calculated by DFT, and not measured, in our plane-wave PAW DFT code. Each is under its method's name: the screened hybrid HSE06; DD-r²SCAN, which is r²SCAN with a share of 1/ε∞ = 0.086 of unscreened exact exchange; the middle-range hybrid HISS; or plain r²SCAN, whose gap is too narrow. The cell has 216 sites, on r²SCAN's lattice, with one mean-value k-point and smooth cutoffs centred on 480 eV (HSE06 and HISS) and 510 eV (DD-r²SCAN and r²SCAN). The defect's runs and the band edges take large frozen cores for As. Each charge's start came from a search of many sites, shapes and spins in r²SCAN and HSE06, on an earlier build. HSE06 relaxed those starts. To find two states that a downhill path joins, one charge's structure is then given the other charge and relaxed. Each method relaxed both states at those spins, and followed each along the line through the minima, with closed shells kept unpolarised. Lower electronic states were searched for at both minima's structures, and not at the other points. The points take a looser SCF tolerance than the default, which moved a test's energy by under 0.2 meV. Where the carrier leaves its orbital on the defect, the difference of the two curves is extended as a straight line. Levels have Kumagai and Oba's correction (Phys. Rev. B 89, 195205), and count from that method's own band edges. The ions beyond the cell are added, as a second vibration that a point charge displaces, to the relaxation energies, Huang–Rhys factors, light, barriers and cross-sections. Cross-sections follow Alkauskas, Yan and Van de Walle (Phys. Rev. B 90, 075202), on each method's anharmonic curves. All take HSE06's electron–phonon coupling with the bands within 26 meV of the edge, uncorrected for the cell's charge, and a point charge's Sommerfeld factor at HSE06's harmonic mean mass. That analysis is by our own code. There is no spin–orbit coupling, dispersion term, vibrational entropy or narrowing of the gap by vibrations.", "lab_check": {"result": "This kind missed most of the marks that were set before it was compared with measurements. Only its levels passed. The figures are HSE06's, mostly for Si, Ge and GaN, and no gate oxide or silicon nitride was checked.", "levels": "Passed in HSE06 and DD-r²SCAN, and missed in the other two. 55 of 57 were found, and missed by 0.13 eV on average (10% of the gap), and by up to 0.67. DD-r²SCAN's missed by 0.13, HISS's by 0.18 and r²SCAN's by 0.28. Differences within a host missed by 0.14 eV, which is 90% of their mean size, though those over 0.2 eV had the right sign in 93% of pairs. The only three in oxides (Ga₂O₃ and ZnO) were all about 0.4 eV too shallow (34 to 71% of their depth). HSE06's gaps of GaN and AlN are 8% too narrow, and the other hybrids' 5 to 16% too wide. Oxides' gaps may be further off.", "relaxation_energies": "Missed. 20 were too large by 0.17 eV on average (53% of the measured mean), as an offset and not a factor, and the other hybrids' were larger still. In GaN about 0.07 eV of that comes from how the measured ones are defined. Changes within a host were good to 28%, and those over 0.1 eV had the right sign in 96% of pairs. Ten phonon energies were 37% too low, largely as they leave out the ions beyond the cell.", "light": "Missed. All 16 energies were too low, by 0.45 eV on average (17%; DD-r²SCAN's missed by 12% and HISS's by 11%) and by up to 1.3 in ZnO, though changes over 0.2 eV within a host all had the right sign. Ten widths in GaN were within 11% on average, but their order was unreliable.", "cross_sections": "Missed badly. 30 of 44 got a value. The 16 that release under three times their relaxation energy were off by a median factor of 10, and by up to 10⁵. The other 14 were off by a median factor of about 6,000, and by up to 10¹⁰ or more, nearly all too low, as were all 7 at attractive centres.", "barriers": "Missed. The cross-sections' own had a value for only 11, which missed by 0.02 eV on average, or as much as their size. Of the 16 classical barriers on the curves, 8 were under 0.1 eV, and the rest were 0.12 to 2.3 eV. So a high barrier or a small cross-section here doesn't show that the real capture is slow."}, "known_error": "A random sample, of 69 levels of 25 defects, was repeated in HSE06 in a cell about twice as large, at one k-point. In gaps over 2 eV the levels moved by 0.3% of the gap on average, the relaxation energies by 1.5% of their mean and the barriers by 5% of theirs. In narrower gaps those were 1.3%, 7% and 27%, the last mostly in a few cases. Cross-sections typically moved under twofold, but at worst by over 10⁵ (in Ge). By the later, fuller set of those repeats, about one in nine distances between the minima, and one in seven Huang–Rhys factors, moved by 10% or more. Searching 26 crossings in all coordinates changed their barriers by about 20% of their mean, and lowered 5 by over 0.1 eV. In a small cell, VASP's HSE06 repeated 172 sums of the two relaxation energies to 0.3% of their mean in the wider gaps, and to 0.5% in the narrower. In one more it ended in another electronic state, and was 55% higher. A barrier that rests on an extended curve is rough. Searching 61 defects again, with three times the random moves, found a lower state at 7 of their 183 stable charges (4%).", "definitions": "Q is the mass-weighted distance along the straight line from the higher charge's minimum (x = 0) to the lower's (x = 1). A charge's relaxation energy is its energy at the other's structure above its own minimum. Its phonon energy is from the cell's curvature along Q about that minimum, and its Huang–Rhys factor counts the phonons in its relaxation. A barrier on the curves is the least classical energy at which the two states meet, with the carrier at its band's edge. Tunnelling or a crossing off the line can make a real activation energy far lower, and a repulsive centre's field adds to it. Marcus's is (released − λ)²/4λ, for the mean relaxation energy λ, where the two are within twofold. A capture is inverted if it releases more than the final charge's relaxation energy. Light's energies are vertical ones, between the level and that band's edge. They're given where they lie in the gap and both charges keep the carrier on the defect, and don't show that it glows. A width is at half height, for a Gaussian. It takes one vibration along the line for all those in the cell, and so is narrower than they would give wherever soft and stiff ones both take part. A cross-section is for direct capture by many phonons alone, into one final structure, and is the coefficient over √(3kT/m), with the density-of-states mass. It leaves out capture through excited or hydrogen-like states, other vibrations, Auger capture and light, so a real one can be far larger. The carrier is taken to be in its band, though many oxides trap holes by themselves. A host's atom between the sites, with an empty site beside it, has sometimes just swung aside by about 1 Å, with its bonds whole. A small v is a vacancy.", "notes_with_values_in_HSE06_unless_they_name_another_method": ["Some of these results are doubtful; see the notes after them."], "band_gap_eV": {"HSE06": 1.35, "DD-r²SCAN": 1.35, "HISS": 1.72, "r²SCAN": 0.96}, "level_above_valence_band_eV": {"HSE06": 0.57, "DD-r²SCAN": 0.48, "HISS": 0.75, "r²SCAN": 0.27}, "distance_between_the_minima_u½Å": {"HSE06": 3.59, "DD-r²SCAN": 3.49, "HISS": 3.52, "r²SCAN": 3.46}, "longest_move_of_an_atom_Å": {"HSE06": 0.36, "DD-r²SCAN": 0.34, "HISS": 0.35, "r²SCAN": 0.34}, "part_of_each_relaxation_energy_from_ions_beyond_the_cell_eV": 0.01, "states": [{"charge": 2, "net_spin_μB": 0, "structure_in_HSE06": "One H lies between the sites, with 1 S at 1.35 Å and 1 Ga at 2.27 Å. One S lies 0.46 Å from a 4-fold site of As, with 1 H at 1.35 Å and 3 Ga at 2.54 Å. Those two atoms are 1.35 Å apart.", "relaxation_energy_eV": {"HSE06": 0.84, "DD-r²SCAN": 0.78, "HISS": 1.0, "r²SCAN": 0.65}, "phonon_energy_meV": {"HSE06": 28, "DD-r²SCAN": 29, "HISS": 31, "r²SCAN": 29}, "Huang_Rhys_factor": {"HSE06": 30.0, "DD-r²SCAN": 26.0, "HISS": 33.0, "r²SCAN": 23.0}}, {"charge": 1, "net_spin_μB": 1, "structure_in_HSE06": "One H lies between the sites, with 1 S at 1.61 Å and 1 Ga at 1.75 Å. One S lies 0.57 Å from a 4-fold site of As, with 1 H at 1.61 Å and 3 Ga at 2.44 Å. Those two atoms are 1.61 Å apart.", "relaxation_energy_eV": {"HSE06": 0.56, "DD-r²SCAN": 0.59, "HISS": 0.6, "r²SCAN": 0.56}, "phonon_energy_meV": {"HSE06": 24, "DD-r²SCAN": 25, "HISS": 26, "r²SCAN": 25}, "Huang_Rhys_factor": {"HSE06": 23.0, "DD-r²SCAN": 23.0, "HISS": 23.0, "r²SCAN": 23.0}}], "electron_capture": {"reaction": "S_As–H_i(+2) + e⁻ → S_As–H_i(+1)", "centre": "attractive", "energy_released_eV": {"HSE06": 0.78, "DD-r²SCAN": 0.87, "HISS": 0.97, "r²SCAN": 0.69}, "barrier_rests_on_an_extended_curve_in": "DD-r²SCAN and r²SCAN", "barrier_on_the_curves_eV": {"HSE06": "not found, as the level stops moving", "DD-r²SCAN": "0.0 to 0.3, by where the extension begins", "HISS": "not found, as the level stops moving", "r²SCAN": 0.01}, "Marcus's_barrier_eV": {"HSE06": 0.0, "DD-r²SCAN": 0.01, "HISS": 0.01, "r²SCAN": 0.0}, "emitted_light_eV": {"HSE06": 0.22, "DD-r²SCAN": 0.28, "HISS": 0.37, "r²SCAN": 0.13}, "its_width_at_0_K_eV": {"HSE06": 0.15, "DD-r²SCAN": 0.17, "HISS": 0.15}, "doubts_on_the_cross_section": "An attractive centre often captures much faster through its hydrogen-like states.", "direct_multiphonon_cross_section_at_300_K_cm²": {"r²SCAN": 7.5e-14}, "in_HSE06": {"coupling_eV_per_u½Å": 0.021, "coupling_taken_at": "S_As–H_i(+1)", "Sommerfeld_factor_at_300_K": 5.9}}, "hole_capture": {"reaction": "S_As–H_i(+1) + h⁺ → S_As–H_i(+2)", "centre": "repulsive", "energy_released_eV": {"HSE06": 0.57, "DD-r²SCAN": 0.48, "HISS": 0.75, "r²SCAN": 0.27}, "barrier_on_the_curves_eV": {"HSE06": 0.03, "DD-r²SCAN": 0.04, "HISS": 0.02, "r²SCAN": 0.09}, "Marcus's_barrier_eV": {"HSE06": 0.01, "DD-r²SCAN": 0.02, "HISS": 0.0, "r²SCAN": 0.05}, "absorbed_light_that_frees_the_carrier_eV": {"HSE06": 1.13, "DD-r²SCAN": 1.07, "HISS": 1.35, "r²SCAN": 0.83}, "doubts_on_the_cross_section": "With the coupling at S_As–H_i(+1) instead, HSE06 gives 1e-15 cm².", "direct_multiphonon_cross_section_at_300_K_cm²": {"HSE06": 9.1e-17, "DD-r²SCAN": 4.7e-17, "HISS": 1.3e-16, "r²SCAN": 6.9e-18}, "its_range_among_the_hybrids_in_decades": 0.4, "in_HSE06": {"coupling_eV_per_u½Å": 0.006, "coupling_taken_at": "S_As–H_i(+2)", "Sommerfeld_factor_at_300_K": 0.13, "coefficient_at_300_K_cm³_per_s": 1.4e-09, "cross_section_cm²": {"150 K": 3.6e-17, "450 K": 1.2e-16}, "its_activation_energy_near_300_K_eV": 0.02}}, "agreement_between_methods": {"the_level_lies": {"in the gap's lower half": "HSE06, DD-r²SCAN, HISS and r²SCAN"}, "the_electron's_capture_is": {"inverted": "HSE06, DD-r²SCAN, HISS and r²SCAN"}, "the_hole's_capture_is": {"not inverted": "HSE06, DD-r²SCAN, HISS and r²SCAN"}, "range_of_λ_among_the_hybrids_as_percent_of_its_mean": 16}, "atoms_in_HSE06": {"orbital_that_takes_the_carrier": "By Löwdin's projections at x = 0.5 and one k-point, which can make like atoms differ, it has 34% on Ga1 (mostly p), 22% on S1 (mostly p) and 9% on H1 (mostly s), and 5% on the half of the atoms that is furthest from the defect.", "bonds_and_near_distances_that_change_most_Å_from_+2_to_+1": ["Ga1–H1 2.265 → 1.748", "H1–S1 1.346 → 1.611", "S1–Ga1 3.61 → 3.36", "Ga4–S1 2.544 → 2.445", "Ga3–S1 2.544 → 2.445", "Ga2–S1 2.536 → 2.444", "Ga5–As1 2.489 → 2.448"], "columns": "atom | place at x = 0, in Å from the defect's middle | move to x = 1, in Å | moments at x = 0 and 1, in μB | Bader charges likewise", "nearest_atoms": ["S1 | 0.39 0.39 0.39 | 0.06 0.07 0.06 | 0.00 0.32 | -0.49 -0.75", "H1 | -0.39 -0.39 -0.39 | -0.09 -0.10 -0.09 | 0.00 0.12 | -0.04 -0.10", "Ga1 | -1.70 -1.69 -1.70 | 0.21 0.20 0.21 | 0.00 0.23 | 0.74 0.74", "Ga2 | 1.68 -1.37 1.68 | -0.03 0.07 -0.03 | 0.00 0.01 | 0.87 0.90", "Ga3 | -1.38 1.69 1.68 | 0.07 -0.03 -0.03 | 0.00 0.01 | 0.87 0.90", "Ga4 | 1.68 1.69 -1.38 | -0.03 -0.03 0.07 | 0.00 0.01 | 0.87 0.90", "As1 | -2.77 -2.76 0.15 | -0.01 -0.01 -0.04 | 0.00 0.04 | -0.80 -0.81", "Ga5 | -4.19 -4.18 -1.32 | 0.01 0.01 0.00 | 0.00 0.01 | 0.80 0.82"]}, "curves_in_HSE06": {"columns": "x | Q in u½Å | the cell's energy in eV above its own minimum, of S_As–H_i(+2) | of S_As–H_i(+1). Brackets mark a point that the curve leaves out, as one charge's electrons are changing their state there or before it, and a dash one that wasn't obtained.", "points": ["-1.17 | -4.19 | 2.653 | –", "-0.91 | -3.27 | 1.444 | –", "-0.64 | -2.30 | 0.640 | (1.261)", "-0.37 | -1.31 | 0.186 | 0.856", "0.00 | 0.00 | 0.000 | 0.550", "0.25 | 0.90 | 0.068 | 0.354", "0.50 | 1.80 | 0.248 | 0.177", "0.75 | 2.69 | 0.510 | 0.050", "1.00 | 3.59 | 0.828 | 0.000", "1.43 | 5.15 | (1.388) | 0.226", "1.67 | 6.01 | (1.765) | 0.663", "1.91 | 6.85 | – | 1.464", "2.14 | 7.67 | – | 2.699"]}, "host_crystal": {"primitive_cell_Å": ["2.8340 -2.8341 0.0000", "-2.8340 0.0000 -2.8340", "2.8340 2.8341 0.0000"], "supercell_matrix": [[3, 6, 3], [3, 0, 3], [3, 0, -3]], "nearest_image_Å": 17, "means_over_directions_in_r²SCAN": {"optical_permittivity": 11.67, "static_permittivity": 13.6, "mean_longitudinal_optical_phonon_meV": 36}, "masses_of_one_band_and_valley_in_HSE06": {"electron": {"density_of_states": 0.061, "harmonic_mean": 0.061}, "hole": {"density_of_states": 0.58, "harmonic_mean": 0.13}}}, "notes_on_the_results": {"notes_with_values_in_HSE06_unless_they_name_another_method": ["This S_As–H_i(+2) lies 0.22 eV above the lowest that was found at that charge, and so is metastable. The level between the two charges' lowest states is at 0.79 eV from the valence band's edge.", "S_As–H_i(+1) is never the lowest charge (a negative U), by at least 0.48 eV: +2 and 0 are equal at 0.32 eV from the valence band's edge.", "In the search for starts this pair at +2 lay above its separated parts at every Fermi level, so there it isn't bound, and would last only while they can't move.", "In HSE06 and HISS the level stops moving along the line before it reaches the conduction band. An excited state, which an extended curve may follow, or other motions could still take it there, so this doesn't show that electrons are captured slowly.", "In DD-r²SCAN the range of the electron's barrier includes an extension from a point at which two orbitals seem to mix, which tends to be too high.", "In DD-r²SCAN and r²SCAN the curves leave out one or more points at or between the minima, from where the energy or slope breaks from their trend, so barriers beyond that are less sure.", "In this host bonds that should be equal can come out slightly unequal. "]}, "run_times": ["HSE06 relaxation and search for lower electronic states in our DFT code, 4 runs (217 atoms): 40 to 63 s each on one H100.", "HSE06 in our DFT code: both charges' relaxations, the points of both curves, and the searches for lower electronic states (217 atoms): 455 s on one H100.", "HSE06 relaxation of the perfect supercell, and band edges in the primitive cell, in our DFT code (216 atoms): 14 s on one H200.", "HSE06 electron–phonon couplings with the band edges in our DFT code (217 atoms): 492 s on one H100.", "DD-r²SCAN in our DFT code: both charges' relaxations, the points of both curves, and the searches for lower electronic states (217 atoms): 559 s on one H100.", "DD-r²SCAN relaxation of the perfect supercell, and band edges in the primitive cell, in our DFT code (216 atoms): 17 s on one H100.", "HISS in our DFT code: both charges' relaxations, the points of both curves, and the searches for lower electronic states (217 atoms): 657 s on one H100.", "HISS relaxation of the perfect supercell, and band edges in the primitive cell, in our DFT code (216 atoms): 37 s on one H100.", "r²SCAN in our DFT code: both charges' relaxations, the points of both curves, and the searches for lower electronic states (217 atoms): 3,088 s on 32 vCPUs (Intel Xeon 6975P-C).", "r²SCAN relaxation of the perfect supercell, and band edges in the primitive cell, in our DFT code (216 atoms): 69 s on 32 vCPUs (AMD EPYC 9755)."]}